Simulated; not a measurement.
{"formula": "K3GdAs2S8", "space_group": "C2/c", "property": "surface energy and band edges", "of": {"face": "(0 2 1)", "terminations": ["S, with S at 0.30 Å and K at 0.46 Å beneath it as cut", "S, with K at 0.56 Å, S at 1.12 Å, S at 1.42 Å, S at 1.72 Å, K at 1.89 Å, Gd at 1.98 Å and KS2 at 2.17 Å beneath it as cut"]}, "method": {"name": "r²SCAN+rVV10 on a slab", "program": "dft"}, "notes": ["The cut breaks 9.6 K–S (3.12 to 3.71 Å), 3.2 Gd–S (2.79 to 3.09 Å) and 0.8 As–S (2.18 Å) bonds per nm², for the two new faces together.", "The slab's two sides differ, so its energy and stress are their means, and any pair of numbers is in the order of the terminations.", "The slab is bare and stoichiometric. A learned potential (PET-OMat, with Tb for Gd) chose its cut.", "The remaining notes are on the crystal's structure and ground state.", "The gap in r²SCAN+rVV10 is typically 20 to 30% too narrow, by our tests.", "r²SCAN+rVV10 can choose the wrong magnetic order, or give one to a crystal that really has none."], "caution": "Some of these results are doubtful; see the notes after them.", "values": {"mean_surface_energy_J_per_m2": null, "ionisation_energy_eV": null, "electron_affinity_eV": null}, "structure": {"cell": {"a": 10.343, "b": 18.551, "c": 8.746, "beta": 116.52}, "sites": [["K", "4a", 0, 0, 0], ["K", "4e", 0, 0.236, 0.25], ["K", "4e", 0, 0.4951, 0.25], ["Gd", "4e", 0, 0.7436, 0.25], ["As", "8f", 0.2192, 0.3781, 0.1034], ["S", "8f", 0.0122, 0.3568, 0.5186], ["S", "8f", 0.182, 0.1759, 0.65], ["S", "8f", 0.2001, 0.172, 0.0626], ["S", "8f", 0.246, 0.0085, 0.8726]], "relaxed_in": "r²SCAN+rVV10", "starting_structure": "a measured one from the Crystallography Open Database", "slab": {"atoms": 84, "thickness_A": 17.9, "surface_cell": {"a": 10.34, "b": 12.2, "gamma": 84.0}}}, "ground_state": {"method": "r²SCAN+rVV10", "program": "dft", "energy_above_hull_meV_per_atom": 0, "magnetic_order": "ferromagnetic", "kind_of_order_is_decided_in_this_method": false}, "notes_on_the_results": {"notes": ["As cut, the slab has an electric field inside, from a polar cut or from charge that passes between its sides, and it wasn't relaxed. Another termination of this face needn't have one. Such a field tilts a slab's levels, and makes its energy depend on its thickness. So its figures are unreliable, and none is given as a value.", "The remaining notes are on the crystal's structure and ground state.", "The magnetic order is undecided, since the lowest states are too close to rank with confidence."], "on_the_method": {"known_error": "None applies, since it gives no value."}}, "run_times": {"this_property": ["The learned potential PET-OMat, first guess at the structure, which DFT may not use (28 atoms): 10 s on 4 vCPUs (AMD EPYC).", "The learned potential PET-OMat, screening and relaxations of candidate slabs, 6 runs: from 78 s (at most 96 atoms, 1 face) to 6.0 min (at most 96 atoms, 13 faces) on 16 vCPUs, summing to 16 min.", "r²SCAN+rVV10 relaxation in a fixed cell, 4 runs (4 k-points, spin-polarised, cell with vacuum): from 9.8 min (56 atoms, 7 steps) to 2.4 h (84 atoms, 28 steps) on 16 vCPUs, summing to 3.5 h.", "r²SCAN+rVV10 single point, 15 runs (spin-polarised): from 48 s (28 atoms, 16 k-points) to 34 min (28 atoms, 330 k-points) on 16 vCPUs, summing to 2.5 h.", "r²SCAN+rVV10 single point, 5 runs (84 atoms, spin-polarised, cell with vacuum): from 31 min (36 k-points) to 68 min (4 k-points) on 32 vCPUs, summing to 3.8 h.", "r²SCAN+rVV10 single point with band energies, 3 runs (spin-polarised): from 65 s (28 atoms, 12 k-points, bands at 1 k-point) to 21 min (84 atoms, 6 k-points, bands at 17 k-points, cell with vacuum) on 16 vCPUs (AMD EPYC), summing to 38 min.", "HSE06 single point, 3 runs (spin-polarised): from 4.7 min (28 atoms, 12 k-points) to 70 min (56 atoms, 4 k-points, cell with vacuum) on 32 vCPUs, summing to 2.0 h.", "Together these used 298 vCPU-hours.", "These runs were for 6 cuts of its faces together."]}}